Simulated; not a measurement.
{"formula": "Tl2MnI2Br4", "space_group": "C2/m", "property": "electric field gradients and quadrupole couplings", "method": {"name": "r²SCAN+U+rVV10 (U = 1.7 eV on Mn)", "program": "dft", "known_error": "In our tests on 74 crystals, none a known magnet or with a U, 83 quadrupole couplings lay typically 10% from the measured ones, but small ones can be far off, and in four salts with nearly degenerate d orbitals Fe's Mössbauer splittings were mostly 1.6 to 3 times too large."}, "notes": ["The gradients are for atoms at rest. Vzz is the tensor's principal value of largest size. A coupling is the size of eQVzz/h, for the isotope's tabulated quadrupole moment Q (Stone, IAEA, INDC(NDS)-0833, 2021).", "Spin–orbit coupling is left out, which can move the gradients at and beside Tl and I. In our tests it moved some heavy elements' by next to nothing, and Bi's in Bi₂Se₃ by over half.", "We haven't compared a gradient at Tl with measurement, so the known error doesn't cover it.", "The gradients are those of the magnetic state, whose order, uneven filling of the orbitals or slight distortion can give a site a gradient or an asymmetry that the structure's symmetry forbids. Where it makes a site's atoms differ, the largest is given. An NQR line leaves out the hyperfine field of that order, which would split it.", "The remaining notes are on the crystal's structure and ground state.", "A non-collinear magnetic order, of which none was calculated, may be lower.", "r²SCAN+U+rVV10 can choose the wrong magnetic order, or give one to a crystal that really has none."], "caution": "Some of these results are doubtful; see the notes after them.", "values": {"sites": {"Tl": {"Vzz_1e21_V_per_m2": 3.88, "asymmetry": 0.51}, "Mn": {"Vzz_1e21_V_per_m2": 3.06, "asymmetry": 0.05, "isotope": "55Mn", "quadrupole_coupling_size_MHz": 24.4, "highest_NQR_line_MHz": 7.32}, "I": {"Vzz_1e21_V_per_m2": 64.8, "asymmetry": 0.02, "isotope": "127I", "quadrupole_coupling_size_MHz": 1077, "highest_NQR_line_MHz": 323}, "Br": {"Vzz_1e21_V_per_m2": 29.4, "asymmetry": 0.01, "Vzz_axis": "towards a neighbouring Mn", "isotope": "79Br", "quadrupole_coupling_size_MHz": 220, "highest_NQR_line_MHz": 110}}}, "structure": {"cell": {"a": 11.62, "b": 7.308, "c": 8.815, "beta": 129.81}, "sites": [["Tl", "4i", 0.2543, 0, 0.7299], ["Mn", "2a", 0, 0, 0], ["I", "4i", 0.3163, 0, 0.3642], ["Br", "8j", 0.0431, 0.2378, 0.8451]], "relaxed_in": "r²SCAN+U+rVV10 (U = 1.7 eV on Mn)", "starting_structure": "a calculated one from the Alexandria database"}, "ground_state": {"method": "r²SCAN+U+rVV10", "program": "dft", "energy_above_hull_meV_per_atom": 128, "magnetic_order": "ferromagnetic", "kind_of_order_is_decided_in_this_method": false}, "notes_on_the_results": {"notes": ["Among the atoms of Br, Vzz lies along 2 different directions.", "By Löwdin's projections, Br's p orbital along the axis of Vzz holds 1.64 electrons, and the two across it 1.86 each on average. These counts move charge from anions to cations, so they compare only between sites with like neighbours, and to about 0.03 electron. In our tests such counts followed large changes of a gradient, but not always those of about 10%.", "At Tl, Mn and I, a coarser mesh of k-points may change the gradient by up to a quarter, or by 0.04 × 10²¹ V/m² where it is small.", "The remaining notes are on the crystal's structure and ground state.", "The crystal's relaxation moved far from the starting structure.", "The crystal's relaxation began in space group I4/mmm with 9 atoms in the primitive cell, and didn't keep that symmetry.", "The magnetic order is undecided, since the lowest states are too close to rank with confidence.", "The gap depends on the order: in r²SCAN+U+rVV10 and on the same k-points, another state, with opposed spins and no net moment, has a gap of 0.26 eV.", "The electrons with a U may settle in several states, and this is the lowest that a search found in this cell.", "The crystal comes out as a metal with its U, which suits insulators: a U favours moments, and an order of charges or orbitals that would open a gap can be missed.", "Spin–orbit coupling takes the ground state's density of states at the Fermi level from 0.03 to 0.05 per eV per atom."]}, "run_times": {"this_property": ["r²SCAN+U+rVV10 single point with electric field gradients, 2 runs (9 atoms, spin-polarised): 2.2 min (700 k-points) and 4.2 min (1,372 k-points) on 16 vCPUs (Intel Xeon).", "r²SCAN+U+rVV10 single point (9 atoms, 360 k-points, spin-polarised): 56 s on 16 vCPUs (Intel Xeon).", "Together these used 2.0 vCPU-hours."]}}